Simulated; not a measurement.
{"formula": "LiHoSn", "space_group": "P6_3mc", "property": "orbital make-up of the electronic states", "method": {"name": "r²SCAN, with Löwdin's projections of the states", "program": "our DFT code", "known_error": "In our tests on 61 crystals, our DFT code and VASP agreed within 0.05 eV on a centre and 1 point on a share nine times in ten, but another choice of orbitals often changes a share by 10 to 60% of itself, and typically moves a centre by 0.1 eV, or by 0.3 for an early metal's d and 0.7 for a metal's p."}, "notes": ["Our DFT code projects the states on free atoms' orbitals, made orthogonal by Löwdin's method, and our own script averages over energy, so counts and shares are approximate.", "A shell's centre is the mean energy of the middle 80% of its filled states, over all its element's atoms, and its marks are the means around their 10% and 90% points. Its count includes its share of the bonds, so a formally empty shell has one too.", "Energies are from the Fermi level, and states are counted down to −17 eV. A shell may have gaps between its marks, so its centre is a mean and needn't be a level. Weight in a distant band can pull a mark far out, and the centre too.", "Densities of states are of both spins, and are converged to about 5%, except beside narrow peaks and in dips. Those at the Fermi level are averaged over about 0.1 eV, so beside a steep edge they take in its tail.", "The rest of the states lies in shells that aren't named, such as most elements' outer s, or in no orbital, as between the atoms. Most metals' empty p shells aren't projected on, so their neighbours' counts and shares take in part of that weight.", "The d shell of Ho is wide enough to take in part of the neighbours' states, so its weight in the filled states and at the Fermi level can be too high.", "These states are calculated without spin–orbit coupling, which would split Sn 5p.", "The remaining notes are on the crystal's structure and ground state.", "Ho is calculated as trivalent, with its 4f electrons held in the core, so their moment and levels are left out. Its PAW file is pslibrary's, regenerated with an added f projector that was set by agreement with VASP.", "The ground state's values with spin–orbit coupling are our DFT code's without it, plus the changes that VASP finds in r²SCAN, since our DFT code can't add it with our PAW files that hold 4f electrons in the core."], "structure": {"cell": {"a": 9.292, "c": 7.298}, "sites": [["Li", "2b", "1/3", "2/3", 0], ["Li", "6c", 0.1668, 0.8332, 0.3822], ["Ho", "2a", 0, 0, 0.1733], ["Ho", "6c", 0.4883, 0.5117, 0.6794], ["Sn", "2b", "1/3", "2/3", 0.4143], ["Sn", "6c", 0.1667, 0.8333, 0.9431]], "relaxed_in": "r²SCAN", "starting_structure": "a calculated one from the Materials Project"}, "values": {"filled_shells": {"Ho 5d": {"electrons_per_atom": 2.0, "centre_eV": -1.88, "lower_mark_eV": -6.0, "upper_mark_eV": -0.6}, "Sn 5s": {"electrons_per_atom": 1.4, "centre_eV": -7.31, "lower_mark_eV": -8.0, "upper_mark_eV": -5.8}, "Sn 5p": {"electrons_per_atom": 3.5, "centre_eV": -1.86, "lower_mark_eV": -3.3, "upper_mark_eV": -0.8}}, "states_at_the_fermi_level_per_eV_per_atom": 0.17, "mean_states_per_eV_per_atom_in_ranges_from_the_fermi_level": {"−1.5 to 0 eV": 0.57, "−0.3 to 0 eV": 0.16, "0 to 0.3 eV": 0.2, "0 to 1.5 eV": 0.36}, "shares_at_the_fermi_level_percent": {"Ho 5d": 77, "Sn 5p": 16, "the rest": 7}, "states_at_the_fermi_level_per_eV_per_atom_of_its_element": {"Ho 5d": 0.4, "Sn 5s": 0.002, "Sn 5p": 0.082}}, "ground_state": {"method": "r²SCAN", "program": "our DFT code", "energy_above_hull_meV_per_atom": 0, "magnetic_order_without_4f_moments": "none"}, "notes_on_the_results": {"notes": ["Within 1.5 eV of the Fermi level the density of states, per eV and atom and averaged over about 0.1 eV, is highest (1.09) at −1.40 eV. It stays above half of that from −1.98 to −0.73 eV, which reaches beyond those 1.5 eV. Within 1.5 eV of the Fermi level it is lowest (0.15) at −0.05 eV."]}, "run_times": {"this_property": ["Our DFT code, r²SCAN single point with density of states (24 atoms, 5×5×5 k-mesh, 576-point k-mesh for the density of states): 94 s on 16 vCPUs (AMD EPYC)."]}}